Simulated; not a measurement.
{"formula": "Cu2SiTe3", "space_group": "Cc", "property": "point defect", "of": {"defect": "Cu on Si's site"}, "method": {"name": "HSE06 supercell at one k-point, with the atoms held where r²SCAN+rVV10 left them after a search in PBEsol, and corrected for its size", "program": "VASP 6.6.1, with our DFT code for the band gap and the permittivities, and pydefect 0.10.1 for the correction"}, "notes": ["Charges from −1 to −3 were calculated, in a supercell of 48 atoms whose images lie 11.0 Å apart. There, at one mean-value k-point, away from Γ, VASP relaxed nine defect structures with PBEsol, and then, with r²SCAN+rVV10, the best at each charge that the defect held. A relaxation stops, often at its first step in the second functional, once it is predicted to gain under 4 meV more in the first or 8 meV in the second, and that gain is counted. One that runs out of steps may have up to 50 meV left. The size correction (after Kumagai and Oba) uses a static permittivity of 11.8 to 14.0 by axis, from our DFT code's perturbation theory with r²SCAN. That functional gives this crystal a direct gap of only 0.52 eV, so the permittivity is a rough one, from a coarse k-mesh that avoids the points of high symmetry.", "Where Cu has a partly filled d or f shell, its levels are less sure, since its structures and spins come from semilocal functionals, and a hybrid too can misplace such a shell.", "Each charge's spin was chosen at a k-point that splits degenerate levels, and in PBEsol unless another came close there, so a higher one may be the true one. Only the nearest neighbours are listed, so longer bonds may be left out.", "The remaining notes are on the crystal's structure and ground state.", "The ground state's two gaps alone don't show whether spin–orbit coupling has inverted the bands.", "r²SCAN+rVV10 puts Cu's and Ag's filled d levels too high, so such a compound's gap is typically 0.6 to 1.1 eV too narrow, and can close.", "With spin–orbit coupling a gap in r²SCAN+rVV10 is usually too narrow, unless the bands are inverted, so it needn't be nearer the real one than the gap without."], "caution": "Some of these results are doubtful; see the notes after them.", "structure": {"cell": {"a": 7.191, "b": 12.532, "c": 7.208, "beta": 108.97}, "sites": [["Cu", "4a", 0, 0.0851, 0], ["Cu", "4a", 0.0127, 0.2534, 0.5045], ["Si", "4a", 0.0219, 0.415, 0.0201], ["Te", "4a", 0.3799, 0.084, 0.1345], ["Te", "4a", 0.3858, 0.2481, 0.6329], ["Te", "4a", 0.391, 0.4151, 0.1265]], "relaxed_in": "r²SCAN+rVV10", "starting_structure": "a calculated one from the Materials Project"}, "values": {"host_band_gap_eV": 0.87}, "ground_state": {"method": "r²SCAN+rVV10", "program": "our DFT code", "energy_above_hull_meV_per_atom": 21, "magnetic_order": "none"}, "notes_on_the_results": {"notes": ["VASP then ran HSE06 on three of the defect's structures and on the perfect cell, with the atoms held. Those are the states that were stable in r²SCAN or might become so, with any other spin that lay lowest in PBEsol but that neither of the two could hold, and the hybrid hasn't tested any other charge. The valence-band top is the perfect cell's highest level, moved by r²SCAN's step from its k-point to the true top, and the gap of 0.9 eV is HSE06's by our DFT code. These values leave out spin–orbit coupling, which narrows the ground state's gap by 0.15 eV.", "A carrier is widely spread in the hybrid. In so small a cell its exchange with itself and the size correction then make its level too deep, so that isn't settled.", "As the Fermi level rises through the gap, the defect's charge seems to go from 0 to −1, then −2. (0/−1) isn't settled: at a charge of 0, a further hole may well be held like the one before it, but this method can't show by how much. (−1/−2) isn't settled, and came out 0.49 eV above the valence-band top and 0.39 eV below the conduction-band bottom. It isn't known whether the defect can turn positive.", "Counting from the valence-band top, the study from r²SCAN+rVV10's energies, in the same gap, has (0/−1) not settled; (−1/−2) at 0.66 eV; (−2/−3) at 0.72 eV. Not all of that study's levels are settled.", "At a charge of −2, with one unpaired electron and 39% of the atoms' spin on four Te and two Cu, it has 4 Te at 2.50 to 2.57 Å, where Si had 4 Te at 2.51 to 2.63 Å. At a charge of −1, with two unpaired electrons and 32% of the atoms' spin on two Te and one Cu, it has 4 Te at 2.51 to 2.57 Å, where Si had 4 Te at 2.51 to 2.63 Å.", "At a charge of −1 and −2 a carrier has a wide orbital, which in so small a cell gains up to 0.11 eV too much by exchange with itself, so it may be bound that much less.", "The remaining notes are on the crystal's structure and ground state.", "Only estimates put some other structures of this formula higher, so one may still be lower. They rest on stored DFT results in our DFT code's r²SCAN, shifted by a fit to the scale of our DFT code's r²SCAN+rVV10. Only the shift depends on structures that a learned potential relaxed."], "on_the_method": {"known_error": "This sort of defect wasn't checked systematically, but donors' levels deeper than 0.1 eV were 0.3 eV from measured ones on average, and anion vacancies' 0.5 eV."}}, "run_times": {"this_property": ["Our DFT code, r²SCAN single point (12 atoms, 36 k-points): 15 s on 4 vCPUs (Intel Xeon 6975P-C).", "Our DFT code, r²SCAN single point (12 atoms, 135 k-points): 18 s on 16 vCPUs (AMD EPYC).", "Our DFT code, r²SCAN single point with band energies (12 atoms, 80 k-points, bands at 146 k-points): 3 s on one H100 GPU.", "Our DFT code, r²SCAN single point with band energies (12 atoms, 80 k-points, bands at 37 k-points): 42 s on 4 vCPUs (Intel Xeon Platinum 8488C).", "Our DFT code, r²SCAN single point with band energies (12 atoms, 80 k-points, bands at 15 k-points): 9 s on 16 vCPUs (AMD EPYC).", "Our DFT code, HSE06 single point with band energies (12 atoms, 60 k-points, bands at 4 k-points): 4.3 min on 16 vCPUs (AMD EPYC).", "Our DFT code, HSE06 single point (12 atoms, 60 k-points): 3.3 min on 16 vCPUs (AMD EPYC).", "Our DFT code, r²SCAN single point with band energies (12 atoms, 4×4×4 k-mesh, bands at 4 k-points): 17 s on 4 vCPUs (Intel Xeon 6975P-C).", "Our DFT code, r²SCAN DFPT permittivity and Born charges with their ground state (12 atoms, 3×3×3 k-mesh): 14 min on 4 vCPUs (Intel Xeon 6975P-C).", "Our DFT code, r²SCAN DFPT Γ-point phonons with their ground state (12 atoms, 3×3×3 k-mesh): 40 min on 16 vCPUs (Intel Xeon).", "pydefect, finite-size charge corrections, 16 runs: 2 to 5 s each on 4 vCPUs, summing to 40 s.", "Its runs, timed or not, include those on the perfect crystal, and the semilocal search for the defect's structures."]}}